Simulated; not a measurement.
{"formula": "Na2Li2NiTeO6", "space_group": "C2", "property": "effective masses", "method": {"name": "r²SCAN+U without spin–orbit coupling or phonons, as the bare bands' conductivity masses, averaged over each edge's carriers at 300 K", "program": "The DFT code and BoltzTraP2 26.3.1"}, "notes": ["A carrier's mass is the harmonic mean over directions.", "The distance to the next band is the least at one k-point, among the states within 0.1 eV of the edge.", "The masses are averaged over magnetic domains.", "The moments are held in their order, which a real crystal may have lost at 300 K. Another order, even of nearly the same energy, can halve or double a heavy mass.", "These masses can depend strongly on the U, and with the same U two codes differed by a quarter in one of our tests. Real carriers in such a crystal may hop as small polarons, which are left out.", "The remaining notes are on the crystal's structure and ground state.", "In our tests on oxides of divalent Mn or Ni, the gap in r²SCAN with a U was mostly too narrow, by up to 1.8 eV.", "r²SCAN+U can choose the wrong magnetic order, or give one to a crystal that really has none."], "caution": "Some of these results are doubtful; see the notes after them.", "structure": {"cell": {"a": 5.369, "b": 9.249, "c": 5.447, "beta": 112.53}, "sites": [["Na", "2a", 0, 0, 0], ["Na", "2b", 0, 0.4876, 0.5], ["Li", "2a", 0, 0.3247, 0], ["Li", "2a", 0, 0.6689, 0], ["Ni", "2b", 0, 0.1541, 0.5], ["Te", "2b", 0, 0.8203, 0.5], ["O", "4c", 0.2146, 0.8044, 0.283], ["O", "4c", 0.2204, 0.9746, 0.7215], ["O", "4c", 0.2487, 0.1813, 0.2685]], "relaxed_in": "r²SCAN+U (U = 2.4 eV on Ni)", "starting_structure": "a calculated one from the Open Quantum Materials Database"}, "values": {"electron_mass_mₑ": 0.54, "electron_masses_by_direction_mₑ": {"at 16° from the normal to the bc plane": 0.49, "along b": 0.55, "at 16° from c": 0.57}, "electron_density_of_states_mass_mₑ": 0.52, "effective_density_of_conduction_states_at_300_K_per_cm3": 9.5e+18, "distance_to_the_next_conduction_band_of_its_spin_eV": 0.87, "hole_mass_mₑ": 15, "hole_masses_by_direction_mₑ": {"along b": 9.4, "at 11° from [101]": 18, "at 12° from [10−1]": 24}, "hole_density_of_states_mass_mₑ": 9.2, "effective_density_of_valence_states_at_300_K_per_cm3": 7e+20, "distance_to_the_next_valence_band_of_its_spin_eV": 0.07}, "ground_state": {"method": "r²SCAN+U", "program": "dft", "energy_above_hull_meV_per_atom": 30, "magnetic_order": "antiferromagnetic"}, "notes_on_the_results": {"notes": ["The magnetic cell is twice as large as the crystal's primitive cell. That folds the bands, so the next band can be the same one, brought from another wavevector."], "on_the_method": {"known_error": "We have no test on magnets or on bands as narrow as its holes', whose masses depend strongly on the functional and the U, and whose real carriers often hop as small polarons."}}, "run_times": {"this_property": ["r²SCAN+U single point with band energies, 5 runs (24 atoms, 144 k-points, spin-polarised): from 64 s (bands at 114 k-points) to 3.3 min (bands at 320 k-points) on 16 vCPUs (Intel Xeon), summing to 12 min.", "BoltzTraP2, band interpolation and Boltzmann transport (24 atoms, 6 bands, 586 irreducible k-points): 7 s on 4 vCPUs (AMD EPYC).", "Together these used 3.1 vCPU-hours."]}}